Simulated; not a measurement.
{"fragment": "B", "formula": "B", "face": "C54-TiSi₂(111)", "about": "Part of a survey of atoms and small clusters of C, B, Si and P, some with N or O, which a precursor or co-reactant might leave in the thermal atomic layer deposition of TiSi2 on itself. The slab was cut from the crystal at rev-vdW-DF2's lattice (a = 4.805, b = 8.267, c = 8.541 Å), and is 6.9 Å thick, with its lowest 42% of atoms held and Si outermost. In rev-vdW-DF2 it had the lowest surface energy of 26 endings of 9 low-index faces that aren't polar, each in its smallest cell, at chemical potentials midway between those of the film's equilibria with its two neighbouring solids. In rev-vdW-DF2's tests of this slab with Cl, CO and an adatom, a finer k-mesh than the energies' moved an energy of adsorption by up to 0.01 eV (1.1%), a wider cell (where the site was the same) by 0.006 eV (0.5%), and more held layers by 0.04 eV (3.5%), where the percentages are of those energies' mean size. The film is taken to be this form of the crystal, though it may grow in another, or be amorphous.", "method": "Plane-wave PAW DFT. rev-vdW-DF2 made the structures and vibrations, from starts that learned potentials proposed, and r²SCAN+rVV10, optB88-vdW and RPBE are single points on those structures. optB88-vdW is close kin to rev-vdW-DF2, so their agreement shows little, and RPBE has no dispersion, so it binds large fragments too weakly. A star marks what is adsorbed. Each fragment is alone in its cell on a clean face, where a film that grows is crowded and rough. Energies are electronic, with no zero-point energy unless they say so. The slab is Ti24Si48, with its lowest 30 atoms held, in a cell of 1.36 nm² by 20 Å, with a dipole correction. Its k-mesh is 2×2 shifted for structures and 3×3 for energies, which are extrapolated from a Gaussian smearing of 0.2 eV. Each energy had a search for lower electronic states. rev-vdW-DF2's also tested for a magnet, and the other methods have spin only where it found one. Free molecules and solids were relaxed in rev-vdW-DF2 too, in cells and meshes of their own, and each method has one cutoff for them and the slab. Atoms count as bonded within 1.22 times the sum of their covalent radii plus 0.1 Å, and hollows of different stacking aren't told apart. Wavenumbers are with the slab held still, so by the reduced mass the stretch of a bond to one of its atoms is too low, by up to about half where that atom is much the lighter.", "search": "The learned potential PET-MAD relaxed 32 starts, which were made by docking it at random sites. Another learned potential relaxed 48 more starts. DFT relaxed 2 of the proposed structures.", "known_errors": ["Against 9 binding energies of H, O and small molecules on Ru, Rh and Ir, derived from measurements, the mean absolute error was 0.33 eV (29% of the mean size) in rev-vdW-DF2, 0.49 (43%) in r²SCAN+rVV10, 0.33 (29%) in optB88-vdW and 0.29 (25%) in RPBE. In rev-vdW-DF2, all of them were too strong. RPBE's error is mostly that of NH₃ and two alkanes, which it binds too weakly or not at all. In rev-vdW-DF2, 7 differences between them of over 0.2 eV (0.61 on average) were 25% off, and 100% had the right sign. So rev-vdW-DF2 missed our pass mark (0.2 eV and 25%, with differences under 50% off and 85% right in sign). Trends between faces are barely tested. No measured case had a halogen, a precursor or a large ligand, or was on Mo or a compound.", "No measured case had B, Si, P, a bare cluster or a C–C scission, and the error in an energy of formation grows with each atom.", "A random 75 early fragments were searched again, about three times as hard and from another seed. In rev-vdW-DF2 that found a state over 0.1 eV lower (3% of a mean formation energy) in 6 of them, by at most 0.8 eV. The larger ones among them had had about 50 to 65 starts on PET-MAD, where later ones have 112."], "formation_energy_eV": {"reaction": "BH3(g) → B* + 1.5 H2(g)", "rev-vdW-DF2": -0.73, "r²SCAN+rVV10": -0.66, "optB88-vdW": -0.64, "RPBE": -0.47, "range": "0.26 eV, 42% of their mean size (0.09 eV without RPBE)", "signs": "agree"}, "in_rev-vdW-DF2": {"bonded": "B to 3 Si and 2 Ti", "bonds_to_the_slab_Å": {"B1–Si(s)": [1.95, 1.98, 1.99], "B1–Ti(s)": [2.27, 2.4]}, "bader_charge_e": -2.04, "work_function_eV": {"clean": 4.68, "with_it": 4.77}, "d_band_centre_of_the_bonded_atoms_when_clean_eV": 1.08, "largest_move_of_a_slab_atom_Å": 1.21, "wavenumbers_cm-1": "357 569 756", "poses_and_their_eV_above_it_on_the_structures_mesh": [["B to 3 Si and 2 Ti", 0.0], ["B to 3 Si and 3 Ti", 0.36]], "structure_Å": "B1 0.00 0.00 0.21; Ti(s) 1.00 0.69 -1.86; Ti(s) -1.95 -0.08 -0.96; Si(s) -0.15 -1.79 -0.55; Si(s) 1.89 -0.63 0.34; Si(s) -0.52 1.91 0.20"}, "notes_on_the_results": {"doubts": ["It moves an atom of the slab by 1.21 Å, so it doesn't simply lie on the face as that was cut."]}, "run_times": ["a search for a fragment's poses with the learned potential PET-MAD (73 atoms): 86 s on 16 vCPUs (AMD EPYC).", "relaxations with a learned potential, and not DFT (73 atoms): 6 s on one shared H100.", "rev-vdW-DF2 relaxation of a slab, 3 runs (72 to 73 atoms): 25 to 68 s each on 16 vCPUs (AMD EPYC, Intel Xeon).", "rev-vdW-DF2 single point on a slab, with a search for lower electronic states, 3 runs (72 to 73 atoms): 29 to 251 s each on 16 vCPUs (AMD EPYC).", "r²SCAN+rVV10 single point on a slab, with a search for lower electronic states, 2 runs (72 to 73 atoms): 90 to 130 s each on 16 vCPUs (AMD EPYC, Intel Xeon).", "optB88-vdW single point on a slab, with a search for lower electronic states, 2 runs (72 to 73 atoms): 30 to 51 s each on 16 vCPUs (AMD EPYC, Intel Xeon).", "RPBE single point on a slab, with a search for lower electronic states, 2 runs (72 to 73 atoms): 27 to 34 s each on 16 vCPUs (AMD EPYC, Intel Xeon).", "rev-vdW-DF2 force constants of an adsorbate by finite differences in the DFT code (73 atoms): 66 s on 16 vCPUs (AMD EPYC)."]}